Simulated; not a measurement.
{"reaction": "[In(OiPr)3]2 → 2 In(OiPr)3", "what": "Splitting the dimer of triisopropoxoindium, in the gas", "ligands": {"OiPr": "isopropoxo"}, "about": "Each species is calculated as one uncharged molecule in vacuum, in its lowest form found, whatever its form in a real solid, liquid or vapour. Molecules are chosen to fill series, and some have never been made.", "series": ["Splitting the dimer of M(OiPr)3, in the gas", "Splitting the dimer of InZ3, in the gas"], "method": {"program": "The DFT code, in Gaussian basis sets, with all electrons and scalar relativity (X2C).", "structures": "Shapes, conformers and spins were searched with the learned potential OrbMol-v2. The lowest few of each spin were then relaxed in PBE0-D3(BJ), which also gave the harmonic vibrations. That used x2c-TZVPPall on C and H, and the energies' basis on other atoms.", "energies": "Single points on those structures, each with a search for lower electronic states, in x2c-TZVPPall (quadruple zeta from K on) with added diffuse functions, and with no counterpoise correction. Open shells are unrestricted, and so is a singlet where that lowers it. Each species has the spin that is lowest in ωB97M-V, which is the main method. ωB97M(2) is a double hybrid.", "thermal_terms": "An ideal gas at 1 bar, of rigid rotors with PBE0-D3(BJ)'s unscaled harmonic vibrations. The entropy of modes under about 100 cm⁻¹ is damped by Grimme's formula. Only one conformer counts, so entropies and free energies of floppy molecules are rough. All the methods share these terms, and the spin–orbit shift.", "charges_and_bond_orders": "Intrinsic charges and spin populations come from the DFT code's own form of intrinsic atomic orbitals, and bond orders are Wiberg–Mayer indices in similar orbitals.", "spin_orbit_coupling": "Its shift is that of self-consistent two-component PBE0, in a triple-zeta basis with spin–orbit core potentials on heavy atoms. A light degenerate radical has its first-order lowering instead, and a free F, Cl or Br atom has its hydride's shift plus that lowering (an atom's from the DFT code's built-in PBE atom)."}, "check_against_measurements": "This reaction counts as unchecked, as the check had too few cases like it. On 20 measured enthalpies of splitting dimers (halides of Li, Na, K, Al, Ga, In, Sn and Fe, and Al2Me6), ωB97M-V is off by a mean of 5 kJ/mol (3.1%), and passes the marks that were set beforehand.", "check_of_the_search": "Of 139 random reactions that were searched again, with 2.5 times the effort and other random starts, 0 of 263 species and 2 of 32 saddles came out over 4 kJ/mol lower. The largest fall in a barrier was 41 kJ/mol (13%). The reaction enthalpies moved by a mean of 0.1 kJ/mol (0.04%). That leaves out 1 whose repeat hadn't ended.", "products_less_reactants": {"enthalpy_at_298_K_kJ_per_mol": {"ωB97M-V": 236.9, "PBE0-D3(BJ)": 219.1, "r²SCAN-D4": 220.4, "ωB97M(2)": 230.3}, "agreement": "The 4 values agree on its sign. They span 18 kJ/mol, or 8% of ωB97M-V's.", "its_parts_kJ_per_mol": {"ωB97M-V electronic energy": 243.6, "spin–orbit shift": -0.2, "PBE0-D3(BJ) zero-point energy": -5.1, "heating to 298 K": -1.3}, "PBE0-D3(BJ)_entropy_at_298_K_J_per_mol_K": 194, "ωB97M-V_Gibbs_energy_at_1_bar_kJ_per_mol": {"298 K": 179, "500 K": 139, "700 K": 99}, "D3(BJ)_dispersion's_part_of_PBE0's_value_kJ_per_mol": 48.9}, "ceilings_on_the_rate": {"method": "A rough ceiling, as no path was searched: the equilibrium constant, times the rate at which the two products would rejoin if every collision of hard spheres 5 Å across did so, and at most kT/h. A barrier to rejoining, a change of spin or the need to line up makes the real rate lower, perhaps by powers of ten. It's the forward rate alone, in the high-pressure limit, so a small molecule at a reactor's pressure can be far slower, and a surface far faster. The rates aren't checked against measurements, and an error of 10 kJ/mol changes one 8-fold at 300 °C. The methods share their entropies, whose error can be tenfold too, and isn't in the spread.", "200 °C": {"log10_of_the_rate_per_s": {"ωB97M-V": -6.7, "PBE0-D3(BJ)": -4.7, "r²SCAN-D4": -4.9, "ωB97M(2)": -6.0}, "spread_across_methods_in_powers_of_ten": 2.0, "in_ωB97M-V": {"set_by": "the products' parting", "ΔH_kJ_per_mol": 234, "log10_of_the_prefactor_of_exp(−ΔH/RT)_per_s": 19.2}}, "300 °C": {"log10_of_the_rate_per_s": {"ωB97M-V": -2.1, "PBE0-D3(BJ)": -0.5, "r²SCAN-D4": -0.6, "ωB97M(2)": -1.5}, "spread_across_methods_in_powers_of_ten": 1.6, "in_ωB97M-V": {"set_by": "the products' parting", "ΔH_kJ_per_mol": 232, "log10_of_the_prefactor_of_exp(−ΔH/RT)_per_s": 19.0}}, "400 °C": {"log10_of_the_rate_per_s": {"ωB97M-V": 1.0, "PBE0-D3(BJ)": 2.4, "r²SCAN-D4": 2.3, "ωB97M(2)": 1.6}, "spread_across_methods_in_powers_of_ten": 1.4, "in_ωB97M-V": {"set_by": "the products' parting", "ΔH_kJ_per_mol": 231, "log10_of_the_prefactor_of_exp(−ΔH/RT)_per_s": 19.0}}}, "species": [{"species": "[In(OiPr)3]2", "name": "triisopropoxoindium dimer", "formula": "C18H42In2O6", "spin": "singlet", "starts_relaxed": {"by the learned potential": 128, "by DFT, until clearly higher": 3}, "in_PBE0-D3(BJ)": {"bonds_to_the_centre": [{"ligand": "OiPr", "count": 1, "binds": "bridging", "distances_Å": {"In–O": [2.117, 2.125]}, "sum_of_those_bonds'_orders": 0.91, "ligand's_intrinsic_charge_e": -0.36}, {"ligand": "OiPr", "count": 4, "distances_Å": {"In–O": 1.99}, "bond_order": 0.75, "relaxed_force_constant_N_per_m": 277, "ligand's_intrinsic_charge_e": -0.45}, {"ligand": "OiPr", "count": 1, "binds": "bridging", "distances_Å": {"In–O": [2.13, 2.13]}, "sum_of_those_bonds'_orders": 0.9, "ligand's_intrinsic_charge_e": -0.36}], "angles_degrees": {"O–In–O": [78, 103, 109, 114, 121, 123]}, "distance_between_the_centres_Å": 3.298, "bond_order_between_the_centres": 0.02, "centre's_charge_e": {"intrinsic": 1.26, "Bader": 1.89}, "dipole_moment_D": 0.34, "highest_filled_level_eV": -7.19, "orbital_gap_eV": 6.14, "zero_point_energy_kJ_per_mol": 1544.3, "entropy_at_298_K_J_per_mol_K": 945, "strongest_harmonic_infrared_bands_[cm⁻¹,km/mol]": [[1003, 322], [1168, 320], [1196, 229], [3107, 230], [3126, 224]], "atoms_Å": "In 0.000 0.000 0.000; C 2.545 -1.983 -3.042; C 1.679 -2.050 -1.802; C 0.305 -2.612 -2.093; O 1.544 -0.738 -1.261; H 3.537 -1.585 -2.810; H 2.083 -1.343 -3.795; H 2.685 -2.979 -3.467; H 2.176 -2.681 -1.056; H 0.380 -3.622 -2.501; H -0.215 -1.984 -2.820; H -0.295 -2.670 -1.181; C -3.147 1.417 0.324; C -2.561 1.082 -1.036; C -2.973 -0.307 -1.489; O -1.162 1.234 -1.044; H -4.239 1.374 0.310; H -2.796 0.699 1.074; H -2.847 2.420 0.631; H -2.943 1.810 -1.766; H -2.533 -0.536 -2.461; H -2.638 -1.058 -0.763; H -4.059 -0.397 -1.573; C 0.447 -0.886 3.334; C 0.029 -1.926 2.310; C 1.227 -2.701 1.793; O -0.726 -1.352 1.267; H 1.166 -0.189 2.892; H -0.420 -0.321 3.680; H 0.925 -1.352 4.198; H -0.652 -2.636 2.800; H 0.916 -3.428 1.041; H 1.973 -2.033 1.350; H 1.723 -3.240 2.603; In 3.201 0.436 -0.662; C 0.460 2.799 1.937; C 1.508 2.622 0.860; C 2.855 3.169 1.284; O 1.646 1.232 0.555; H -0.507 2.408 1.609; H 0.757 2.283 2.851; H 0.323 3.857 2.163; H 1.173 3.144 -0.045; H 2.779 4.231 1.522; H 3.217 2.641 2.168; H 3.595 3.065 0.485; C 6.286 -0.981 -1.027; C 5.696 -0.783 0.358; C 6.142 0.535 0.968; O 4.293 -0.891 0.338; H 7.378 -0.981 -1.002; H 5.971 -0.169 -1.693; H 5.951 -1.929 -1.449; H 6.048 -1.599 1.005; H 5.687 0.671 1.950; H 5.844 1.370 0.322; H 7.228 0.580 1.079; C 4.121 3.432 -3.577; C 3.237 2.802 -2.517; C 1.933 2.299 -3.109; O 3.985 1.777 -1.902; H 4.355 2.697 -4.350; H 5.058 3.771 -3.134; H 3.625 4.286 -4.044; H 2.995 3.579 -1.772; H 1.256 1.907 -2.345; H 2.132 1.503 -3.831; H 1.400 3.102 -3.622"}}, {"species": "In(OiPr)3", "name": "triisopropoxoindium", "formula": "C9H21InO3", "spin": "singlet", "starts_relaxed": {"by the learned potential": 52, "by DFT, until clearly higher": 2}, "in_PBE0-D3(BJ)": {"bonds_to_the_centre": [{"ligand": "OiPr", "count": 3, "distances_Å": {"In–O": 1.983}, "bond_order": 0.78, "relaxed_force_constant_N_per_m": 283, "ligand's_intrinsic_charge_e": -0.42}], "angles_degrees": {"O–In–O": [120]}, "centre's_charge_e": {"intrinsic": 1.27, "Bader": 1.8}, "dipole_moment_D": 0.01, "highest_filled_level_eV": -7.49, "orbital_gap_eV": 6.14, "zero_point_energy_kJ_per_mol": 769.6, "entropy_at_298_K_J_per_mol_K": 569, "strongest_harmonic_infrared_bands_[cm⁻¹,km/mol]": [[999, 261], [1162, 266], [1194, 184], [3106, 197], [3129, 127]], "atoms_Å": "In 0.000 0.000 0.000; C 1.329 -3.043 -0.688; C 0.303 -2.447 -1.635; C 0.963 -1.694 -2.774; O -0.620 -1.630 -0.944; H 1.983 -3.749 -1.203; H 1.962 -2.252 -0.270; H 0.832 -3.567 0.130; H -0.297 -3.264 -2.058; H 1.593 -0.887 -2.380; H 1.604 -2.350 -3.367; H 0.208 -1.262 -3.433; C 1.752 2.902 0.066; C 2.370 1.647 0.652; C 2.124 1.545 2.145; O 1.921 0.489 -0.023; H 0.671 2.913 0.248; H 1.929 2.948 -1.010; H 2.170 3.802 0.522; H 3.454 1.678 0.478; H 1.047 1.540 2.352; H 2.564 0.629 2.542; H 2.557 2.395 2.679; C -3.267 0.808 -0.405; C -2.671 0.797 0.991; C -2.893 -0.534 1.685; O -1.301 1.142 0.967; H -4.345 0.635 -0.378; H -2.821 0.013 -1.013; H -3.084 1.768 -0.889; H -3.156 1.585 1.583; H -3.958 -0.756 1.788; H -2.445 -0.524 2.679; H -2.443 -1.345 1.101"}}], "notes_on_the_results": {"remarks": ["The dimer is bridged by 2 OiPr."]}, "run_times": ["search over shapes, conformers and spins, with the learned potential OrbMol-v2, 2 runs (34 to 68 atoms): 464 to 2,137 s each on 4 vCPUs (AMD EPYC, Intel Xeon).", "PBE0-D3(BJ) relaxations and vibrations, in the DFT code (68 atoms): 140 s on one H200.", "single points in four functionals, with PBE0's charges and bond orders, in the DFT code (68 atoms): 56 s on one H200.", "PBE0-D3(BJ) relaxations and vibrations, in the DFT code (34 atoms): 396 s on 16 vCPUs (AMD EPYC).", "single points in four functionals, with PBE0's charges and bond orders, in the DFT code (34 atoms): 230 s on 16 vCPUs (AMD EPYC).", "PBE0 single points without and with spin–orbit coupling, in the DFT code (68 atoms): 67 s on 32 vCPUs (Intel Xeon).", "PBE0 single points without and with spin–orbit coupling, in the DFT code (34 atoms): 30 s on 16 vCPUs (AMD EPYC)."]}